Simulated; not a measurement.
{"formula": "MnRuP", "space_group": "P2_1/c", "property": "magnetic ground state among collinear orders", "method": {"name": "r²SCAN", "program": "dft", "known_error": "On metals of V to Ni other than oxides and halides in our tests, it told rightly whether a magnet has a net moment or is an antiferromagnet in 82 of 96, made strong magnets' net moments 14% too large on average, and gave moments to 13 of 22 that have no magnetic order. Its competing phases and elements may have used any of our builds. Put on one zero, their energies agreed within 0.13 meV per atom in nine of ten, but about one magnetic run in fifty ended in another state."}, "notes": ["The moments are spins alone, and a site's is that within a sphere whose radius is about 0.4 of its atom's shortest bond.", "Plain r²SCAN's moments in the antiferromagnetic metals that we tested were about right where the measured ones are large, but 1 to 2 μB too high where those are about 2 μB or less. Plain r²SCAN also gives moments, small or large, to many metals that have no magnetic order."], "caution": "Some of these results are doubtful; see the notes after them.", "values": {"magnetic_order": "antiferromagnetic", "kind_of_order_is_decided_in_this_method": true, "net_moment_μB_per_formula_unit": 0.0, "site_moments_μB": {"Mn": [2.81, -2.81], "Ru": [0.1, -0.1]}, "list_of_orders": [{"order": "spins opposed in none of the Mn–Mn pairs at 2.58 Å and all at 3.94 Å", "energy_meV_per_magnetic_atom": -41}, {"order": "spins opposed in none of the Mn–Mn pairs at 2.58 Å and half at 3.94 Å", "energy_meV_per_magnetic_atom": -27}, {"order": "parallel spins", "energy_meV_per_magnetic_atom": 0}, {"order": "the ground state's order (spins opposed in half of the Mn–Mn pairs at 2.58 Å and all at 3.94 Å)", "energy_meV_per_magnetic_atom": 2.4}, {"order": "spins opposed in all of the Mn–Mn pairs at 2.58 Å and half at 3.94 Å", "energy_meV_per_magnetic_atom": 114}]}, "structure": {"cell": {"a": 3.803, "b": 5.757, "c": 7.613, "beta": 115.1}, "sites": [["Mn", "4e", 0.1929, 0.1362, 0.4443], ["Ru", "4e", 0.3949, 0.5239, 0.6646], ["P", "4e", 0.1416, 0.7389, 0.3743]], "relaxed_in": "r²SCAN", "starting_structure": "a calculated one from the Open Quantum Materials Database"}, "ground_state": {"method": "r²SCAN", "program": "dft", "energy_above_hull_meV_per_atom": 212}, "notes_on_the_results": {"notes": ["By their coarse meshes of k-points, the list's energies can be several meV off.", "The crystal's relaxation began in space group Pnma with 12 atoms in the primitive cell, and didn't keep that symmetry.", "The crystal lies 212 meV per atom above another structure of this formula, one built by analogy with a form of MnFeP, in space group Pnma.", "Spins are parallel out to 2.53 Å, and opposed in all of the Mn–Mn pairs at 2.64 Å and in all at 3.80 Å. The spins form alternating (102) layers, 2.0 Å apart.", "This is the lowest state found from 14 collinear starts. The list's distances and energies, per Mn, are from rougher runs with fewer k-points, on the structure relaxed from parallel spins. With the two compared states relaxed and with the full k-points, this state lies 82 meV per Mn below parallel spins. The order that is lowest in the list was relaxed too, and ended clearly higher. The list leaves out further states, from +4.5 up.", "This order ends lower than in the list, after a relaxation that strains the crystal by up to 4.7% and shifts atoms by up to 0.08 Å."]}}